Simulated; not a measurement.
{"fragment": "H2O", "formula": "H2O", "covered_by": "CO*, 10 in the cell, or 9.0 a nm²", "face": "Mo(321)", "about": "Part of a network of reactions for the thermal atomic layer deposition of Mo on itself. The slab was cut from the crystal at rev-vdW-DF2's lattice (a = 3.149 Å), and is 8.2 Å thick, with its lowest 45% of atoms held. It has narrow (110) terraces, between close-packed steps. In rev-vdW-DF2's tests of this slab with Cl, CO and an adatom, a finer k-mesh than the energies' moved an energy of adsorption by up to 0.02 eV (0.9%), a wider cell (where the site was the same) by 0.010 eV (0.5%), and more held layers by 0.007 eV (0.4%), where the percentages are of those energies' mean size.", "method": "Plane-wave PAW DFT in our DFT code. rev-vdW-DF2 made the structures and vibrations, from starts that learned potentials proposed, and r²SCAN+rVV10, optB88-vdW and RPBE are single points on those structures. optB88-vdW is close kin to rev-vdW-DF2, so their agreement shows little. RPBE has no dispersion, so it binds large fragments too weakly, to the slab and to each other. A star marks what is adsorbed. Energies are electronic, with no zero-point energy unless they say so. PET-MAD ran with D3 dispersion. The slab is Mo66, with its lowest 30 atoms held, in a cell of 1.11 nm² by 25 Å, with a dipole correction. Its k-mesh is 2×2 shifted for structures and 3×3 for energies, which are extrapolated from a Gaussian smearing of 0.2 eV. Each energy had a search for lower electronic states. rev-vdW-DF2's also tested for a magnet, and the other methods have spin only where it found one. In a bond or a structure the slab's atoms are marked (s) and the layer's (l), and z is from the slab's highest atom under the layer alone. Atoms count as bonded within 1.22 times the sum of their covalent radii plus 0.1 Å, and hollows of different stacking aren't told apart. Wavenumbers are with the slab held still, so by the reduced mass the stretch of a bond to one of its atoms is too low, by up to about half where that atom is much the lighter. The layer is held still too, so the stretch of a heavy atom's bond to one of its light atoms can be several times too low. The layer's copies are spectators, and whatever the equation names is added to them. Every structure has that same count, which stay whole on the slab but are arranged anew, and its energy is taken against the layer alone, as its own search arranged it, which needn't be the lowest way. What is added can squeeze the spectators into the rest of a small cell, which can cost more than on a wide face at this coverage. Only a metal atom that is added, bare or in a complex, may bond to spectators, and not if one of its ligands is their like. Any other bond to one counts as another species, and so as another step. Whether such a layer would form, or last at a process's temperature, isn't tested here.", "the_layer_alone_in_rev-vdW-DF2": {"copies_by_their_bonds": {"C to 4 Mo; O to 1 Mo": 3, "C to 3 Mo; O to 2 Mo": 2, "C to 1 Mo": 2, "C to 2 Mo; O to 1 Mo": 1, "C to 3 Mo": 1, "C to 3 Mo; O to 1 Mo": 1}}, "known_errors": ["Against 9 binding energies of H, O and small molecules on Ru, Rh and Ir, derived from measurements, the mean absolute error was 0.33 eV (29% of the mean size) in rev-vdW-DF2, 0.49 (43%) in r²SCAN+rVV10, 0.33 (29%) in optB88-vdW and 0.29 (25%) in RPBE. In rev-vdW-DF2, all of them were too strong. RPBE's error is mostly that of NH₃ and two alkanes, which it binds too weakly or not at all. In rev-vdW-DF2, 7 differences between them of over 0.2 eV (0.61 on average) were 25% off, and 100% had the right sign. So rev-vdW-DF2 missed our pass mark (0.2 eV and 25%, with differences under 50% off and 85% right in sign). Trends between faces are barely tested. No measured case had a halogen, a precursor or a large ligand, or was on Mo or a compound.", "That check is of clean faces. Among spectators only two values were checked, water's binding among O on Ru and CO's barrier to burning among O on Rh (with 0.44 of a layer, against the measured 0.5), and the mean absolute error was 0.18 eV (20% of the mean size) in rev-vdW-DF2, 0.33 (37%) in r²SCAN+rVV10, 0.18 (21%) in optB88-vdW and 0.27 (30%) in RPBE. These are too few for a pass.", "A lower arrangement may exist. A fragment that is no step's reactant has seldom had such a start.", "Of 161 random states and tops on covered faces, a search twice as long from another seed found one lower by over 0.1 eV for 29 (18%), by 1.12 eV at most, and only a higher one for 25. It found one for 1 of the 2 that had none.", "In 14 random cases with no spin in the narrower cells, VASP's r²SCAN+rVV10 gave the saddles' heights over their two ends within 0.008 eV of this program's on average (1.0% of their mean size), and 0.04 eV at worst."], "search": "The learned potential PET-MAD relaxed 68 starts, and then 32 changes to the lowest. Another learned potential relaxed the lowest again. DFT relaxed 6 of the proposed structures. The given state is from one that was taken from the path of a step.", "reaction": "H2O(g) → H2O*", "its_energy_eV": {"covered": {"rev-vdW-DF2": -1.18, "r²SCAN+rVV10": -1.21, "optB88-vdW": -1.22, "RPBE": -0.56, "range": "0.66 eV, 63% of their mean size (0.04 eV without RPBE)", "signs": "agree"}, "clean": {"rev-vdW-DF2": -0.85, "r²SCAN+rVV10": -0.98, "optB88-vdW": -0.85, "RPBE": -0.47}}, "rise_from_the_clean_face_eV": {"rev-vdW-DF2": -0.32, "r²SCAN+rVV10": -0.23, "optB88-vdW": -0.37, "RPBE": -0.09, "range": "0.28 eV, 111% of their mean size (0.14 eV without RPBE)", "signs": "agree"}, "in_rev-vdW-DF2": {"bonded": "O to 1 Mo", "bonded_on_the_clean_face": "O to 1 Mo", "bonds_to_the_slab_Å": {"O1–Mo(s)": [2.19]}, "own_bonds_Å": {"O1–H2": 0.99, "O1–H3": 0.99}, "bader_charge_e": 0.07, "bader_charges_e": {"O1": -1.17, "H2": 0.62, "H3": 0.62}, "work_function_eV": {"the_layer_alone": 5.98, "with_it": 5.71}, "wavenumbers_cm-1": "144 200 332 547 642 758 1501 3267 3409", "to_the_nearest_spectators_Å": ["H2–O(l) 1.81", "H3–O(l) 1.96", "H3–O(l) 2.63"], "structure_Å": "O1 0.00 0.00 1.54; H2 -0.25 0.96 1.61; H3 0.96 -0.12 1.75; Mo(s) -0.57 -1.07 -0.28; O(l) -1.40 2.24 1.05; O(l) 2.40 -1.24 1.05; O(l) 2.98 1.56 1.80"}, "run_times": ["a search for a fragment's layers with the learned potential PET-MAD (110 atoms): 4,876 s on 16 vCPUs (AMD EPYC).", "anneals by molecular dynamics, and relaxations with a learned potential, and not DFT (86 atoms): 76 s on one shared H100.", "relaxations with a learned potential, and not DFT, 2 runs (86 to 89 atoms): 1 to 2 s each on one shared H100.", "rev-vdW-DF2 relaxation of a slab in our DFT code, 11 runs (86 to 89 atoms): 87 to 729 s each on 16 vCPUs (AMD EPYC, Intel Xeon).", "rev-vdW-DF2 single point on a slab in our DFT code, with a search for lower electronic states, 3 runs (86 to 89 atoms): 34 to 558 s each on 16 vCPUs (AMD EPYC, Intel Xeon).", "a search for a fragment's poses with the learned potential PET-MAD (69 atoms): 110 s on 16 vCPUs (AMD EPYC).", "a search for a fragment's poses among spectators with the learned potential PET-MAD (89 atoms): 585 s on 16 vCPUs (Intel Xeon).", "r²SCAN+rVV10 single point on a slab in our DFT code, with a search for lower electronic states, 2 runs (86 to 89 atoms): 160 to 206 s each on 16 vCPUs (AMD EPYC).", "optB88-vdW single point on a slab in our DFT code, with a search for lower electronic states, 2 runs (86 to 89 atoms): 91 s each on 16 vCPUs (AMD EPYC).", "RPBE single point on a slab in our DFT code, with a search for lower electronic states, 2 runs (86 to 89 atoms): 52 to 72 s each on 16 vCPUs (AMD EPYC).", "rev-vdW-DF2 force constants of an adsorbate by finite differences in our DFT code (89 atoms): 694 s on 16 vCPUs (Intel Xeon)."]}